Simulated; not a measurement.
{"material": "amorphous SiO₂/largely crystalline HfO₂ with an oxide layer of 50% Bi and 50% Sc, at 3.6×10¹⁴ cations/cm²", "family": "thinner and thicker dipole layers between amorphous silica and largely crystalline hafnia", "design": {"dopant": "Sc", "codopant": "Bi", "share": 50, "cations": 4}, "added_cations_1e14_per_cm2": {"Bi": 1.81, "Sc": 1.81}, "method": "Learned potentials made this structure. NEP89 quenched the two films, and PET-MAD relaxed them, and then, with every mass set to 25 u, melted the middle of the stack at 5000 K, held it at 3200 K for 4.5 ps, cooled it to 1400 K in 9 ps and then to 100 K, and relaxed it. r²SCAN at 500 eV (PAW, Γ point, dipole correction) then relaxed it for up to 12 steps, towards 0.12 eV/Å. Atoms tagged 0 stayed where the potentials put them, and those tagged 2 moved as one body. The undoped stacks' and crystalline oxides' values were calculated beforehand in the DFT code, with the same PAW files. A threshold shift is the vacuum step of a blank, which is the same stack with a layer of HfO₂, less this stack's. The blank's layer has as many cations as this one. What HSE06 adds to the blank is taken from a blank with eight. No cell was tested for whether bonds still join the silica to the hafnia.", "check_against_measurements": "At this dose the method failed its check. With La, Al and Y, mean shifts from the blank were 0.165 V off, where predicting no shift gives 0.166, though the three came out in the measured order. From the stack with no layer, which wasn't the check's zero, they were 0.05 V off. The measured values were interpolated or scaled from other doses, and the other elements and quantities are unchecked at this one. No measured shift was compared for Bi. Measured with Sc alone, in other stacks: −0.05 V for a whole film of its oxide, with fixed charge taken out (Adachi et al., ECS Transactions 11(4), 157, 2007).", "limits": "There is no silicon channel, gate metal or fixed charge, and the layer was put at the interface by hand. The potentials have no explicit long-range electrostatics. PET-MAD's energies favour large dipoles more than r²SCAN's do, so it probably exaggerates differences between layers. The slab's free faces can set its gap. The melt's height is fixed by an assumed volume for each oxide, which the added thickness mostly repeats.", "note": "This is one small glass. Its step scatters from glass to glass by 0.6 to 1.2 V, depending on the layer, so only the mean of many is a prediction. A state's shares are as the DFT code divides it among the atoms, and another division would give other shares.", "zero_of_the_shifts": "The blank only adds HfO₂ to HfO₂, which should shift nothing, yet its vacuum step lies 0.21 ± 0.05 V from that of the stack with no layer, for an unknown cause. So the zero of these shifts is unsure by about that much, and those from the blank were mostly more negative than the measured ones.", "threshold_shift_of_all_cells_V": {"mean": -0.332, "standard_error": 0.062, "cells": 126, "mean_from_the_stack_with_no_layer": -0.119}, "r2SCAN": {"vacuum_step_hafnia_less_silica_eV": -1.232, "slab_gap_eV": 3.809, "highest_filled_state_shares": {"O": 0.94, "Si": 0.01, "Hf": 0.01, "Bi": 0.03, "Sc": 0.01}, "lowest_empty_state_shares": {"O": 0.39, "Si": 0.02, "Hf": 0.03, "Bi": 0.51, "Sc": 0.05}, "threshold_shift_V": 0.245, "largest_force_left_eV_per_angstrom": 0.059, "dopants": {"Bi": {"effective_coordination_number": 3.04, "oxygen_bond_angstrom": 2.128, "share_of_its_oxygens_on_Si": 0.43, "share_of_its_oxygens_on_Hf": 0.71}, "Sc": {"effective_coordination_number": 4.14, "oxygen_bond_angstrom": 2.039, "share_of_its_oxygens_on_Si": 0.4, "share_of_its_oxygens_on_Hf": 0.7}}, "Si_O_Si_bridges": 44, "oxygens_on_one_Si": 8, "O_O_bonds": 0}, "structure_from_the_learned_potentials": {"cell_angstrom": [10.5, 10.5, 28.0], "elements": "O O Si O O O O O O Si Si O Si Si Si O O O Si O O O Si O O O Si Si O O Si O O O Si O Si O O Si O O O O O Si O Si O Si Si O O Si Si Si O O O O O Si O O O O Si Si O O O O Hf Hf O Hf O O Hf O Hf O O Hf Hf O Hf O Hf O O O O O O Hf O O O O O Hf O Hf O O Hf Hf O O Hf O O O O O O O O O Hf O O O O Hf O O Hf Hf Hf O O Hf O Hf Hf O O O O O Hf O O O O Bi O Bi O Sc O Sc", "tags": "1000010001111101010001000001111010010001110111011001110010010001001010101112121211112221212222111111221111212121222121221211221211112222222211221111111111", "positions_angstrom": [[5.25, 4.58, 10.243], [2.27, 1.735, 8.464], [4.449, 5.534, 6.267], [8.019, 7.15, 5.274], [8.524, 3.012, 6.499], [2.956, 5.706, 10.359], [5.318, 6.712, 5.526], [0.569, 9.319, 8.714], [6.514, 10.289, 7.764], [3.129, 0.841, 9.547], [0.881, 0.862, 11.585], [5.589, 8.731, 9.626], [1.525, 8.294, 11.818], [4.761, 2.127, 14.567], [6.81, 8.898, 8.582], [7.536, 3.86, 13.414], [5.598, 1.404, 5.902], [8.318, 9.035, 9.224], [6.651, 0.181, 6.166], [6.735, 7.722, 7.472], [9.37, 0.597, 7.918], [4.548, 1.582, 13.026], [8.494, 4.187, 7.611], [1.124, 5.967, 8.39], [9.398, 8.479, 6.965], [2.342, 7.92, 7.243], [1.857, 1.486, 6.877], [9.98, 3.329, 10.215], [5.328, 9.878, 11.873], [5.769, 6.31, 14.6], [7.862, 2.697, 12.297], [7.057, 4.287, 8.312], [4.79, 3.751, 14.664], [2.818, 5.676, 6.173], [5.484, 4.293, 8.656], [4.59, 1.221, 10.164], [4.62, 2.615, 6.399], [8.17, 0.663, 5.73], [8.886, 5.684, 7.195], [4.721, 8.611, 11.01], [10.486, 1.805, 10.584], [5.118, 7.063, 11.385], [1.88, 10.378, 6.645], [0.895, 7.187, 10.778], [8.123, 6.774, 15.356], [1.375, 5.83, 10.007], [4.791, 5.529, 7.862], [4.524, 5.297, 14.256], [4.137, 5.134, 12.669], [1.972, 9.331, 7.878], [1.638, 6.504, 6.923], [1.071, 1.496, 13.048], [1.424, 7.703, 13.334], [4.365, 5.616, 11.152], [9.27, 1.555, 6.595], [6.573, 7.714, 5.852], [3.094, 8.604, 11.32], [0.367, 1.914, 6.318], [4.869, 4.063, 5.667], [6.599, 1.943, 11.557], [4.868, 2.918, 8.001], [9.285, 6.987, 6.313], [3.149, 9.836, 8.87], [8.667, 3.514, 11.13], [9.59, 3.572, 8.639], [6.321, 9.27, 5.38], [5.265, 1.04, 11.663], [9.541, 9.507, 8.221], [2.33, 0.87, 10.913], [3.066, 2.214, 6.08], [0.596, 4.495, 10.526], [0.346, 6.641, 5.922], [4.946, 4.175, 18.657], [8.406, 4.423, 18.68], [3.032, 3.236, 18.859], [3.129, 0.681, 21.189], [3.232, 5.944, 15.05], [8.378, 9.772, 20.71], [4.91, 9.341, 18.488], [6.627, 7.367, 22.723], [10.245, 1.618, 17.102], [1.539, 0.274, 17.055], [10.142, 8.552, 18.246], [6.441, 1.507, 17.362], [10.128, 5.928, 21.2], [3.124, 4.554, 22.673], [8.382, 3.264, 22.296], [1.401, 2.854, 16.99], [4.88, 8.515, 22.294], [2.934, 8.355, 18.356], [1.38, 7.044, 20.907], [4.877, 1.799, 20.903], [4.879, 7.046, 20.905], [3.126, 9.805, 22.657], [10.181, 0.52, 19.002], [8.49, 9.594, 18.59], [7.443, 9.451, 14.543], [6.201, 1.594, 15.219], [10.269, 0.534, 15.292], [10.315, 5.015, 14.438], [10.127, 7.366, 22.722], [3.129, 5.928, 21.2], [4.907, 7.932, 16.927], [1.246, 4.4, 18.464], [6.57, 0.259, 19.056], [10.102, 5.597, 19.103], [6.628, 5.931, 21.197], [3.096, 1.708, 17.48], [10.132, 2.114, 22.716], [4.834, 2.749, 17.228], [8.379, 8.518, 22.295], [1.454, 5.858, 16.915], [8.384, 4.523, 20.717], [1.383, 1.798, 20.898], [1.374, 9.77, 20.709], [9.957, 3.175, 18.463], [6.631, 9.81, 22.666], [7.79, 4.962, 16.864], [4.884, 9.771, 20.71], [10.133, 4.556, 22.674], [1.318, 9.543, 18.636], [3.129, 2.111, 22.723], [8.282, 0.486, 17.094], [8.888, 2.7, 15.893], [4.874, 4.52, 20.717], [4.878, 3.264, 22.298], [6.627, 5.703, 19.037], [6.629, 4.557, 22.668], [3.329, 6.632, 17.237], [8.555, 4.47, 15.012], [6.602, 6.695, 16.911], [3.183, 5.696, 19.01], [8.377, 7.047, 20.906], [10.13, 0.679, 21.19], [6.628, 2.117, 22.719], [1.379, 8.514, 22.294], [6.628, 0.681, 21.191], [3.131, 7.364, 22.726], [10.128, 9.808, 22.665], [8.38, 1.798, 20.903], [6.821, 3.038, 18.691], [0.639, 9.709, 11.768], [1.381, 3.263, 22.296], [1.379, 4.519, 20.715], [4.822, 0.24, 17.175], [8.641, 1.502, 13.025], [7.004, 8.31, 18.152], [7.386, 7.667, 13.638], [3.131, 0.377, 19.1], [1.686, 0.179, 14.531], [3.367, 1.59, 15.309], [1.236, 6.216, 14.77], [4.959, 5.415, 17.086], [8.27, 0.748, 14.768]]}, "structure_after_r2SCAN": {"cell_angstrom": [10.5, 10.5, 28.0], "elements": "O O Si O O O O O O Si Si O Si Si Si O O O Si O O O Si O O O Si Si O O Si O O O Si O Si O O Si O O O O O Si O Si O Si Si O O Si Si Si O O O O O Si O O O O Si Si O O O O Hf Hf O Hf O O Hf O Hf O O Hf Hf O Hf O Hf O O O O O O Hf O O O O O Hf O Hf O O Hf Hf O O Hf O O O O O O O O O Hf O O O O Hf O O Hf Hf Hf O O Hf O Hf Hf O O O O O Hf O O O O Bi O Bi O Sc O Sc", "tags": "1000010001111101010001000001111010010001110111011001110010010001001010101112121211112221212222111111221111212121222121221211221211112222222211221111111111", "positions_angstrom": [[5.261, 4.553, 10.234], [2.27, 1.735, 8.464], [4.449, 5.534, 6.267], [8.019, 7.15, 5.274], [8.524, 3.012, 6.499], [2.949, 5.694, 10.324], [5.318, 6.712, 5.526], [0.569, 9.319, 8.714], [6.514, 10.289, 7.764], [3.117, 0.834, 9.533], [0.882, 0.838, 11.554], [5.576, 8.646, 9.59], [1.502, 8.234, 11.764], [4.712, 1.923, 14.422], [6.81, 8.898, 8.582], [7.432, 3.661, 13.297], [5.598, 1.404, 5.902], [8.316, 9.039, 9.22], [6.651, 0.181, 6.166], [6.735, 7.722, 7.472], [9.37, 0.597, 7.918], [4.539, 1.544, 12.846], [8.494, 4.187, 7.611], [1.124, 5.967, 8.39], [9.398, 8.479, 6.965], [2.342, 7.92, 7.243], [1.857, 1.486, 6.877], [9.998, 3.296, 10.194], [5.303, 9.822, 11.787], [5.726, 6.071, 14.515], [7.85, 2.55, 12.164], [7.057, 4.287, 8.312], [4.697, 3.54, 14.579], [2.818, 5.676, 6.173], [5.484, 4.293, 8.656], [4.598, 1.19, 10.058], [4.62, 2.615, 6.399], [8.17, 0.663, 5.73], [8.886, 5.684, 7.195], [4.69, 8.546, 10.966], [10.515, 1.776, 10.531], [5.084, 7.009, 11.401], [1.88, 10.378, 6.645], [0.844, 7.143, 10.736], [8.121, 6.451, 15.189], [1.367, 5.794, 9.989], [4.791, 5.529, 7.862], [4.465, 5.079, 14.168], [4.104, 4.976, 12.585], [1.972, 9.331, 7.878], [1.638, 6.504, 6.923], [1.037, 1.42, 13.038], [1.381, 7.621, 13.271], [4.344, 5.562, 11.123], [9.27, 1.555, 6.595], [6.573, 7.714, 5.852], [3.065, 8.535, 11.264], [0.367, 1.914, 6.318], [4.869, 4.063, 5.667], [6.635, 1.808, 11.368], [4.868, 2.918, 8.001], [9.285, 6.987, 6.313], [3.149, 9.836, 8.87], [8.675, 3.459, 11.09], [9.59, 3.572, 8.639], [6.321, 9.27, 5.38], [5.274, 0.967, 11.53], [9.541, 9.507, 8.221], [2.35, 0.856, 10.916], [3.066, 2.214, 6.08], [0.612, 4.456, 10.518], [0.346, 6.641, 5.922], [4.875, 3.819, 18.421], [8.33, 4.04, 18.447], [2.954, 2.876, 18.623], [3.039, 0.285, 20.946], [3.163, 5.77, 14.892], [8.289, 9.376, 20.467], [4.798, 9.012, 18.264], [6.538, 6.971, 22.48], [10.177, 1.279, 16.852], [1.479, -0.065, 16.792], [10.066, 8.219, 17.947], [6.356, 1.144, 17.145], [10.039, 5.532, 20.957], [3.035, 4.158, 22.43], [8.292, 2.868, 22.053], [1.326, 2.512, 16.753], [4.79, 8.119, 22.051], [2.813, 8.013, 18.11], [1.29, 6.648, 20.664], [4.788, 1.403, 20.66], [4.789, 6.65, 20.662], [3.037, 9.408, 22.414], [10.103, 0.158, 18.759], [8.416, 9.25, 18.331], [7.42, 9.134, 14.235], [6.153, 1.334, 15.014], [10.167, 0.124, 15.073], [10.287, 4.8, 14.175], [10.037, 6.97, 22.48], [3.039, 5.531, 20.957], [4.84, 7.578, 16.782], [1.164, 4.042, 18.228], [6.482, -0.121, 18.817], [10.015, 5.224, 18.858], [6.538, 5.535, 20.954], [3.023, 1.37, 17.248], [10.043, 1.718, 22.473], [4.765, 2.394, 17.016], [8.289, 8.122, 22.052], [1.359, 5.513, 16.696], [8.294, 4.127, 20.474], [1.293, 1.402, 20.655], [1.284, 9.374, 20.466], [9.878, 2.799, 18.236], [6.541, 9.414, 22.423], [7.698, 4.584, 16.638], [4.794, 9.375, 20.468], [10.044, 4.16, 22.431], [1.218, 9.205, 18.387], [3.039, 1.715, 22.48], [8.194, 0.172, 16.84], [8.92, 2.401, 15.635], [4.785, 4.124, 20.474], [4.788, 2.867, 22.055], [6.544, 5.332, 18.801], [6.54, 4.161, 22.425], [3.24, 6.298, 17.047], [8.559, 4.189, 14.829], [6.533, 6.337, 16.702], [3.075, 5.326, 18.79], [8.288, 6.651, 20.663], [10.041, 0.283, 20.947], [6.539, 1.721, 22.476], [1.289, 8.118, 22.051], [6.539, 0.285, 20.948], [3.042, 6.968, 22.483], [10.038, 9.412, 22.422], [8.29, 1.402, 20.66], [6.746, 2.665, 18.469], [0.654, 9.67, 11.721], [1.292, 2.867, 22.053], [1.289, 4.123, 20.472], [4.746, -0.122, 16.922], [8.645, 1.346, 12.851], [6.99, 7.947, 17.893], [7.353, 7.294, 13.454], [3.061, 0.005, 18.852], [1.625, -0.1, 14.347], [3.341, 1.303, 15.113], [1.149, 6.007, 14.611], [4.86, 5.071, 16.87], [8.214, 0.441, 14.521]]}, "run_times": ["melt and quench of 2 cells with the learned potential PET-MAD, 64 runs (154 atoms): 2,175 to 4,203 s each on 4 vCPUs (AMD EPYC, Intel Xeon).", "r²SCAN relaxation, 128 runs (154 atoms): 75 to 1,168 s each on 16 vCPUs (AMD EPYC, Intel Xeon).", "HSE06 single point, 4 runs (154 atoms): 345 to 671 s each on 16 vCPUs (AMD EPYC, Intel Xeon)."]}